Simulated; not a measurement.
{"formula": "VNi5Pt6", "space_group": "Cmmm", "property": "orbital make-up of the electronic states", "method": {"name": "r²SCAN, with Löwdin's projections of the states", "program": "our DFT code", "known_error": "In our tests on 61 crystals, our DFT code and VASP agreed within 0.05 eV on a centre and 1 point on a share nine times in ten, but another choice of orbitals often changes a share by 10 to 60% of itself, and typically moves a centre by 0.1 eV, or by 0.3 for an early metal's d and 0.7 for a metal's p."}, "notes": ["Our DFT code projects the states on free atoms' orbitals, made orthogonal by Löwdin's method, and our own script averages over energy, so counts and shares are approximate.", "A shell's centre is the mean energy of the middle 80% of its filled states, over all its element's atoms, and its marks are the means around their 10% and 90% points. Its count includes its share of the bonds, so a formally empty shell has one too.", "Energies are from the Fermi level, and states are counted down to −12 eV, or −17 for V 3d. A shell may have gaps between its marks, so its centre is a mean and needn't be a level. Weight in a distant band can pull a mark far out, and the centre too.", "Densities of states are of both spins, and are converged to about 5%, except beside narrow peaks and in dips. Those at the Fermi level are averaged over about 0.1 eV, so beside a steep edge they take in its tail.", "The rest of the states lies in shells that aren't named, such as most elements' outer s, or in no orbital, as between the atoms. Most metals' empty p shells aren't projected on, so their neighbours' counts and shares take in part of that weight.", "These states are calculated without spin–orbit coupling, which would split Pt 5d.", "The remaining notes are on the crystal's structure and ground state.", "r²SCAN can give a metal moments that are too large, or that the real one lacks, and can choose the wrong order."], "values": {"filled_shells": {"V 3d": {"electrons_per_atom": 3.8, "centre_eV": -2.82, "lower_mark_eV": -5.9, "upper_mark_eV": -0.6}, "Ni 3d": {"electrons_per_atom": 8.7, "centre_eV": -2.02, "lower_mark_eV": -4.4, "upper_mark_eV": -0.6}, "Pt 5d": {"electrons_per_atom": 9.0, "centre_eV": -3.97, "lower_mark_eV": -6.2, "upper_mark_eV": -1.2}}, "states_at_the_fermi_level_per_eV_per_atom": 0.84, "mean_states_per_eV_per_atom_in_ranges_from_the_fermi_level": {"−1.5 to 0 eV": 1.42, "−0.3 to 0 eV": 0.85, "0 to 0.3 eV": 0.97, "0 to 1.5 eV": 0.82}, "shares_at_the_fermi_level_percent": {"Ni 3d": 56, "Pt 5d": 28, "V 3d": 7, "the rest": 9}, "states_at_the_fermi_level_per_eV_per_atom_of_its_element": {"V 3d": 0.72, "Ni 3d": 1.12, "Pt 5d": 0.47}}, "structure": {"cell": {"a": 3.816, "b": 11.453, "c": 7.26}, "sites": [["V", "2a", 0, 0, 0], ["Ni", "2d", 0, 0, 0.5], ["Ni", "4i", 0, 0.3347, 0], ["Ni", "4j", 0, 0.3383, 0.5], ["Pt", "4l", 0, 0.5, 0.2436], ["Pt", "8n", 0, 0.1671, 0.2508]], "relaxed_in": "r²SCAN", "starting_structure": "a calculated one from the Alexandria database"}, "ground_state": {"method": "r²SCAN", "program": "our DFT code", "energy_above_hull_meV_per_atom": 0, "magnetic_order": "ferrimagnetic"}, "notes_on_the_results": {"notes": ["Within 1.5 eV of the Fermi level the density of states, per eV and atom and averaged over about 0.1 eV, is highest (2.05) at the lower end of that range. Within 1.5 eV of the Fermi level it is lowest (0.46) at the upper end of that range."]}, "run_times": {"this_property": ["Our DFT code, r²SCAN single point with density of states (12 atoms, 500 k-points, 2,916-point k-mesh for the density of states, spin-polarised): 1.9 min on 16 vCPUs (AMD EPYC)."]}}